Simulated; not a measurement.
{"formula": "Tm15S22", "space_group": "C2/m", "property": "Bader charges", "method": {"name": "r²SCAN, with Bader's analysis of the density", "program": "our DFT code", "known_error": "In our tests on ten compounds of lanthanides with 4f in the core, our DFT code's charge on the lanthanide was 0.03 to 0.08 e higher than VASP's, and no other element's differed by more."}, "notes": ["Sites are numbered by element in the order of the structure's list, and are given only where an element's atoms differ by 0.05 e or more.", "A Bader charge is not an oxidation state: in a salt it's usually smaller, and in an alloy it also counts how the atoms share the space.", "Our own script averages the atoms' charges, and gives any maximum of the density on a bond between two like atoms of a non-metal or metalloid to those atoms.", "Electrons between the atoms, as in an electride, count as an atom's unless the density has a maximum there.", "The remaining notes are on the crystal's structure and ground state.", "Tm is calculated as trivalent, with its 4f electrons held in the core, so their moment and levels are left out. Its PAW file is pslibrary's, regenerated with an added f projector that was set by agreement with VASP."], "structure": {"cell": {"a": 38.459, "b": 3.834, "c": 11.136, "beta": 90.78}, "sites": [["Tm", "2a", 0, 0, 0], ["Tm", "4i", 0.0684, 0, 0.3575], ["Tm", "4i", 0.1053, 0, 0.0121], ["Tm", "4i", 0.2015, 0, 0.9451], ["Tm", "4i", 0.2657, 0, 0.3536], ["Tm", "4i", 0.343, 0, 0.6924], ["Tm", "4i", 0.3662, 0, 0.3402], ["Tm", "4i", 0.4598, 0, 0.2709], ["S", "4i", 0.0068, 0, 0.2388], ["S", "4i", 0.0906, 0, 0.7536], ["S", "4i", 0.1333, 0, 0.4626], ["S", "4i", 0.1668, 0, 0.1512], ["S", "4i", 0.1864, 0, 0.6933], ["S", "4i", 0.2551, 0, 0.121], ["S", "4i", 0.2798, 0, 0.5927], ["S", "4i", 0.3525, 0, 0.0908], ["S", "4i", 0.4067, 0, 0.7928], ["S", "4i", 0.4478, 0, 0.4975], ["S", "4i", 0.4511, 0, 0.0294]], "relaxed_in": "r²SCAN", "starting_structure": "a measured one from the Crystallography Open Database"}, "values": {"mean_charges_e": {"Tm": 1.97, "S": -1.34}, "charges_of_unlike_sites_e": {"S1": -1.35, "S2": -1.36, "S3": -1.38, "S4": -1.3, "S5": -1.37, "S6": -1.3, "S7": -1.35, "S8": -1.33, "S9": -1.36, "S10": -1.3, "S11": -1.37}, "mean_basin_volumes_Å3": {"Tm": 14.4, "S": 27.5}}, "ground_state": {"method": "r²SCAN", "program": "our DFT code", "energy_above_hull_meV_per_atom": 13, "magnetic_order_without_4f_moments": "none"}, "notes_on_the_results": {"notes": ["The remaining notes are on the crystal's structure and ground state.", "The ground state's Fermi level lies about 0.6 eV above a gap of about 1.4 eV, with 1 electron between them for every 37 atoms."]}, "run_times": {"this_property": ["Our DFT code, r²SCAN single point with Bader charges (37 atoms, 160 k-points): 37 s on 16 vCPUs (AMD EPYC)."]}}